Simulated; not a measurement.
{"step": "C• + H₂ → C–H + H", "site": "a dangling bond on C, backed by three Si", "place": "0.8 Å into the 4H-SiC from interface 2, the C face, (000-1), of 4H-SiC under SiO₂", "stack": "SiO₂ on the polar faces of 4H-SiC (model 2)", "series": ["the step X• + H₂ → X–H + H (X is the site's own atom), at the dangling bonds in a stack of SiO₂ on the polar faces of 4H-SiC (model 2)"], "model": "The clean cell has 280 atoms and is 11.1 × 11.1 Å in the plane. It repeats 15 Å of 4H-SiC and 11 Å of amorphous SiO₂, with no vacuum. In the plane the 4H-SiC has r²SCAN's lattice constant (a = 3.078 Å). The film is one small, fully bonded network of about 2.3 g/cm³, which stands in for the glass. Interface 1 has 11 Si–O bonds to the film, with one C adatom on three Si. Interface 2 has six C–Si and three C–O bonds to the film. The cell is one of 48 networks that were annealed by switching bonds under a model of springs, with eight H atoms on chosen sorts of site. The learned potential PET-MAD relaxed the lowest, and r²SCAN chose among eight for a low energy, a clean gap, a small field in the channel and a usual density. The cell was aged until 47 anneals and pushes with PET-MAD proposed nothing that r²SCAN put 0.01 eV lower. r²SCAN then relaxed its atoms and its period. A real interface has many local structures, and this is only one. The disorder of so small a cell leaves a built-in field of about 0.6 V/nm in the film, in HSE06, which shifts its levels with depth.", "method": "Plane-wave PAW DFT in our DFT code, with waves that fade out about a cutoff of 510 eV and end at 561, the one k-point (¼, ¼, ¼) and 0.01 eV of Gaussian smearing. A model of springs sketched routes for this step, with its possible partners and the sides from which they meet. PET-MAD and another learned potential followed those, and proposed 3 routes. The meta-GGA r²SCAN took a single point at each one's top, and relaxed the ends of the lowest 2, with all atoms free in a fixed lattice. It ran a climbing-image nudged elastic band of five inner images on 1 of them. The screened hybrid HSE06 then relaxed that route's ends and band again. The values in the double range-separated hybrid HISS and the long-range corrected hybrid LC-ωPBE are single points on HSE06's structures. The values in r²SCAN+rVV10 and the GGA RPBE are single points on r²SCAN's structures. The periodic images of each stage's fitted dipole are removed by this study's own model of layered dielectrics. Every functional's start, top and end were solved with a search for lower electronic states. This is one step at one site of one model, and another mechanism can be lower. The energies have no vibrations, tunnelling or temperature.", "known_errors": "Against 10 measured activation energies of H₂'s reaction with dangling bonds and of the H's loss, with zero-point terms, HSE06 was 0.35 eV off on average (16% of their size). That missed our marks, but beat predicting no change between like cases. The others' mean misses were: HISS 0.36 eV (17%), r²SCAN 0.39 eV (18%). At the Si and Ge of a channel, its barriers counted from H₂ in the gas were on average 0.33 eV too low (21%), and its energies to free an H atom 0.48 eV too high (18%). Some of the measured barriers count from H₂ dissolved in the oxide, which could move that first error by 0.1 eV (6%) either way. Those are all in Si, SiGe, SiC or SiO₂, and no other material's, passivant's or step's energy was checked. In 162 cases drawn at random, a wider search from another seed found a top over 0.1 eV lower in r²SCAN for 11, by up to 1.05 eV (65% of its barrier). In 124 cases, VASP's r²SCAN barrier on the same structures differed by 0.01 eV on average (0.9%). A site alone was relaxed once from the clean stack's structure, with no search for lower forms. ", "conventions": "The reaction energy is the end's less the start's. Each is this route's own local minimum, with the reactants or the products side by side, and their lowest form can lie well under it. Atoms keep their numbers in the clean stack, but for added ones and the site's own H, which follow those, and z runs across the layers. Each near atom is given in one periodic image, so a bond may cross the cell's edge. An IAO charge is an atom's charge in our DFT code's intrinsic atomic orbitals.", "bonds_in_HSE06": {"broken": ["H281–H282"], "formed": ["C13–H281"]}, "barrier_eV": {"HSE06": 0.4, "HISS": 0.49, "LC-ωPBE": 0.49, "r²SCAN": 0.42, "r²SCAN+rVV10": 0.41, "RPBE": 0.45}, "reverse_barrier_eV": {"HSE06": 0.43, "HISS": 0.53, "LC-ωPBE": 0.61, "r²SCAN": 0.34, "r²SCAN+rVV10": 0.35, "RPBE": 0.28}, "reaction_energy_eV": {"HSE06": -0.03, "HISS": -0.04, "LC-ωPBE": -0.12, "r²SCAN": 0.08, "r²SCAN+rVV10": 0.06, "RPBE": 0.17}, "eV over the neutral dangling bond alone and H₂ in the gas": {"start": {"HSE06": 0.15, "HISS": 0.12, "LC-ωPBE": 0.15, "r²SCAN": 0.06, "r²SCAN+rVV10": -0.06, "RPBE": 0.33}, "top": {"HSE06": 0.55, "HISS": 0.61, "LC-ωPBE": 0.64, "r²SCAN": 0.48, "r²SCAN+rVV10": 0.36, "RPBE": 0.78}, "end": {"HSE06": 0.12, "HISS": 0.08, "LC-ωPBE": 0.02, "r²SCAN": 0.14, "r²SCAN+rVV10": 0.01, "RPBE": 0.5}}, "eV over the neutral passivated site alone and a free H atom": {"start": {"HSE06": 0.11, "HISS": 0.11, "LC-ωPBE": 0.2, "r²SCAN": -0.15, "r²SCAN+rVV10": -0.23, "RPBE": 0.04}, "top": {"HSE06": 0.51, "HISS": 0.6, "LC-ωPBE": 0.69, "r²SCAN": 0.27, "r²SCAN+rVV10": 0.19, "RPBE": 0.49}, "end": {"HSE06": 0.09, "HISS": 0.07, "LC-ωPBE": 0.08, "r²SCAN": -0.07, "r²SCAN+rVV10": -0.16, "RPBE": 0.21}}, "reaction_energy_between_the_separated_parts_eV": {"HSE06": 0.03, "HISS": 0.01, "LC-ωPBE": -0.06, "r²SCAN": 0.21, "r²SCAN+rVV10": 0.17, "RPBE": 0.29}, "agreement_of_the_functionals": {"spread_of_the_barrier": "0.09 eV, or 22% of HSE06's barrier", "all_give_the_reaction_energy_one_sign": false}, "paths": {"HSE06": {"distance_along_it_angstrom": [0.0, 0.7, 1.77, 2.74, 3.28, 3.92, 4.48], "uncorrected_energy_eV": [0.0, 0.03, 0.16, 0.4, 0.1, 0.0, -0.03], "lengths_angstrom": {"C13–H281": [3.3, 2.88, 2.2, 1.38, 1.1, 1.1, 1.1], "H281–H282": [0.74, 0.74, 0.74, 0.9, 1.62, 2.2, 2.6]}}, "r²SCAN": {"distance_along_it_angstrom": [0.0, 0.7, 1.31, 2.16, 2.75, 3.51, 4.42], "uncorrected_energy_eV": [0.0, 0.03, 0.1, 0.24, 0.42, 0.14, 0.08], "lengths_angstrom": {"C13–H281": [3.3, 2.88, 2.5, 1.95, 1.37, 1.1, 1.1], "H281–H282": [0.74, 0.74, 0.74, 0.75, 0.91, 1.86, 2.54]}}}, "hydrogen's_vibrations_in_r²SCAN": {"moving_atoms_with_all_others_held": ["H281", "H282"], "harmonic_modes_per_cm": {"start": [215, 238, 269, 278, 441, 4430], "top": ["937i", 407, 494, 973, 995, 1589], "end": [200, 258, 374, 901, 921, 2920], "H₂ in the gas": [4437]}, "zero_point_energy_to_add_eV": {"barrier": {"H": -0.088, "D": -0.062}, "top_over_H₂_in_the_gas": {"H": 0.0, "D": 0.0}, "reverse_barrier": {"H": -0.069, "D": -0.049}, "reaction_energy": {"H": -0.018, "D": -0.013}}}, "rates": {"about": "Estimates as (kT/h) exp(−barrier/kT), with any zero-point term above, and with no entropy or tunnelling. They are for atoms that already lie as at that end, so the supply of a reactant isn't in them. A barrier under 0.15 eV has none, nor has a path with no top between its ends, or an end that is held or that lies over a dip. The isotope ratio is from the harmonic partition functions of the modes above. An error of 0.1 eV is a factor of 18 at 125 °C, and of 6 at 400 °C.", "forward at 125 °C": {"log10_per_second": {"HSE06": 9.0, "HISS": 7.8, "LC-ωPBE": 7.8, "r²SCAN": 8.7, "r²SCAN+rVV10": 8.8, "RPBE": 8.3}, "spread_in_decades": 1.2, "rate_over_that_with_D_for_every_moving_H": 4.0}, "forward at 400 °C": {"log10_per_second": {"HSE06": 10.8, "HISS": 10.1, "LC-ωPBE": 10.1, "r²SCAN": 10.7, "r²SCAN+rVV10": 10.7, "RPBE": 10.4}, "spread_in_decades": 0.7, "rate_over_that_with_D_for_every_moving_H": 2.7}, "reverse at 125 °C": {"log10_per_second": {"HSE06": 8.3, "HISS": 7.1, "LC-ωPBE": 6.1, "r²SCAN": 9.5, "r²SCAN+rVV10": 9.4, "RPBE": 10.2}, "spread_in_decades": 4.1, "rate_over_that_with_D_for_every_moving_H": 2.5}, "reverse at 400 °C": {"log10_per_second": {"HSE06": 10.4, "HISS": 9.7, "LC-ωPBE": 9.1, "r²SCAN": 11.1, "r²SCAN+rVV10": 11.0, "RPBE": 11.6}, "spread_in_decades": 2.5, "rate_over_that_with_D_for_every_moving_H": 2.0}}, "electrons_in_HSE06": {"gap of 4H-SiC, eV": 3.13, "start": {"iao_charges": {"H281": -0.01, "H282": 0.01, "C13": -0.83}, "hirshfeld_spins": {"C13": 0.6}, "localised orbitals over the valence edge of 4H-SiC": [{"eV": 2.1, "spin": "down", "filling": 0.0, "largest_shares": {"C13": 0.55}}]}, "top": {"iao_charges": {"H281": 0.07, "H282": 0.02, "C13": -0.91}, "hirshfeld_spins": {"C13": 0.34, "H282": 0.32, "H281": 0.07}, "localised orbitals over the valence edge of 4H-SiC": [{"eV": 0.06, "spin": "up", "filling": 1.0, "largest_shares": {"C13": 0.27, "H282": 0.25, "H281": 0.08, "C44": 0.04}}, {"eV": 2.68, "spin": "down", "filling": 0.0, "largest_shares": {"H282": 0.31, "C13": 0.28, "H281": 0.09}}]}, "end": {"iao_charges": {"H281": 0.21, "H282": 0.01, "C13": -1.0}, "hirshfeld_spins": {"H282": 0.79}}}, "ends_in_HSE06": {"start": [{"atom": "H281", "bonds_angstrom": {"H282": 0.742}}, {"atom": "H282", "bonds_angstrom": {"H281": 0.742}}, {"atom": "C13", "bonds_angstrom": {"Si26": 1.841, "Si29": 1.843, "Si27": 1.844}, "bond_angles_degrees": [114.6, 114.7, 114.9]}], "end": [{"atom": "H281", "bonds_angstrom": {"C13": 1.096}}, {"atom": "H282", "bonds_angstrom": {}}, {"atom": "C13", "bonds_angstrom": {"H281": 1.096, "Si26": 1.867, "Si27": 1.868, "Si29": 1.869}, "bond_angles_degrees": [106.9, 108.8, 109.5, 110.5, 110.5, 110.6]}]}, "near_atoms_in_HSE06_angstrom": {"start": {"H282": [-1.17, 0.19, -1.35], "H281": [-0.92, 0.29, -0.66], "C13": [0.48, 0.07, 2.32], "O261": [1.15, 1.85, -1.01], "O244": [-1.7, -1.87, 0.65], "O226": [2.05, -1.59, -0.19], "H184": [-2.5, 0.81, 1.05], "O264": [-0.64, 2.79, 0.62], "Si27": [-0.83, 1.3, 2.75], "Si207": [0.11, 3.06, -0.79], "Si26": [0.06, -1.67, 2.73], "O242": [-1.53, -2.21, -2.01], "C8": [-1.66, -2.11, 2.09], "Si29": [2.19, 0.58, 2.77], "C14": [-0.4, 3.0, 2.05], "O219": [-0.85, 3.01, -2.09], "C3": [3.44, -0.67, 2.16], "O225": [-3.38, 2.11, -1.33], "O273": [-3.41, -0.23, -2.71], "C42": [-0.81, 1.31, 4.64], "C41": [0.05, -1.66, 4.64], "C44": [2.19, 0.58, 4.66], "Si58": [0.47, 0.07, 5.25]}, "top, those over 0.1 Å from the start": {"H282": [0.0, 0.0, 0.0], "H281": [0.26, 0.05, 0.86], "C13": [0.46, 0.07, 2.22]}, "end, those over 0.1 Å from the start": {"H282": [-1.14, 0.27, -0.98], "H281": [0.46, 0.1, 1.07], "C13": [0.48, 0.07, 2.16]}}, "run_times": ["r²SCAN relaxation in our DFT code (280 atoms): 42 s on 16 vCPUs (AMD EPYC).", "r²SCAN single point with a search for lower states in our DFT code, 5 runs (279 to 281 atoms): 101 to 536 s each on 16 vCPUs (AMD EPYC, Intel Xeon).", "sketches of the reaction's routes from a model of springs: 3 s on 2 vCPUs (Intel Xeon).", "searches for saddles and their ends with a learned potential, and not DFT (281 atoms): 19 s on one shared H100.", "r²SCAN single point in our DFT code, 3 runs (281 atoms): 83 to 111 s each on 16 vCPUs (AMD EPYC, Intel Xeon).", "r²SCAN relaxation of a reaction's end in our DFT code, 5 runs (279 to 281 atoms): 140 to 368 s each on 16 vCPUs (AMD EPYC, Intel Xeon, Intel Xeon Platinum 8488C).", "search of the reaction's routes with the learned potential PET-MAD (281 atoms): 1,071 s on 16 vCPUs (AMD EPYC).", "r²SCAN elastic band in our DFT code (281 atoms): 2,944 s on 16 vCPUs (Intel Xeon).", "HSE06 relaxation in our DFT code (280 atoms): 280 s on 16 vCPUs (AMD EPYC).", "HSE06 single point with a search for lower states in our DFT code (280 atoms): 37 s on one H200.", "HSE06 relaxation of a reaction's end in our DFT code, 2 runs (281 atoms): 500 to 768 s each on 16 vCPUs (AMD EPYC, Intel Xeon).", "HSE06 elastic band in our DFT code (281 atoms): 9,206 s on 32 vCPUs (Intel Xeon).", "HSE06 single point with a search for lower states in our DFT code, 4 runs (279 to 281 atoms): 30 to 35 s each on one H100.", "HSE06 relaxation of a reaction's end in our DFT code (279 atoms): 19 s on one H100.", "HISS single point with a search for lower states in our DFT code, 4 runs (279 to 281 atoms): 44 to 46 s each on one H100.", "HISS single point with a search for lower states in our DFT code (280 atoms): 70 s on one H200.", "RPBE single point with a search for lower states in our DFT code, 5 runs (279 to 281 atoms): 83 to 310 s each on 16 vCPUs (AMD EPYC, Intel Xeon).", "r²SCAN+rVV10 single point with a search for lower states in our DFT code, 5 runs (279 to 281 atoms): 80 to 861 s each on 16 vCPUs (AMD EPYC, Intel Xeon).", "LC-ωPBE single point with a search for lower states in our DFT code, 5 runs (279 to 281 atoms): 61 to 75 s each on one H100.", "r²SCAN displacements of hydrogen in our DFT code, 3 runs (281 atoms): 586 to 925 s each on 16 vCPUs (AMD EPYC, Intel Xeon)."]}